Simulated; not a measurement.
{"formula": "Cu2GaAlSe4", "space_group": "I-42m", "property": "self-trapping of a carrier as a small polaron", "of": {"carrier": "hole"}, "method": {"name": "r²SCAN supercell at one k-point, searched from several distortions in PBEsol, with the carrier's self-interaction avoided by taking its energy from an orbital of the distorted, neutral cell and its forces from a run with a twentieth of it", "program": "VASP 6.6.1, with our DFT code for the permittivities", "known_error": "In 34 cases in oxides and halides, of which only three were free holes, it agreed with measurement on whether a carrier traps itself."}, "notes": ["A starting distortion around a single atom was calculated for Cu and Se, and for no other element.", "The remaining notes are on the crystal's structure and ground state.", "r²SCAN puts Cu's and Ag's filled d levels too high, so such a compound's gap is typically 0.6 to 1.1 eV too narrow, and can close."], "values": {"trapping_energy_eV": 0.0}, "structure": {"cell": {"a": 5.542, "c": 11.294}, "sites": [["Cu", "4d", 0, 0.5, 0.25], ["Ga", "2a", 0, 0, 0], ["Al", "2b", 0, 0, 0.5], ["Se", "8i", 0.2481, 0.2481, 0.3728]], "relaxed_in": "r²SCAN", "starting_structure": "a calculated one from the Alexandria database"}, "ground_state": {"method": "r²SCAN", "program": "our DFT code", "energy_above_hull_meV_per_atom": 13, "magnetic_order": "none"}, "notes_on_the_results": {"notes": ["The supercell has 48 atoms, and its images lie 10.4 Å apart. In that cell, at one mean-value k-point, away from Γ, VASP relaxed five starting distortions with PBEsol, in which none bound the hole, and then the likeliest of them with r²SCAN. In r²SCAN, at that k-point, the undistorted cell's highest filled orbital is 65% on Cu and 34% on Se, counting only what lies within spheres about the atoms.", "No self-trapped hole was found. From the likeliest starting structure it spread too far to count as localised in both functionals, even when the forces that it exerts on the atoms were artificially increased. So the trapping energy is given as 0. A large polaron, wider than the cell, isn't ruled out.", "The remaining notes are on the crystal's structure and ground state.", "Another structure of this formula, one from the Materials Project in space group I-4, lies 12 meV per atom below the crystal."]}, "run_times": {"this_property": ["Our DFT code, r²SCAN single point (8 atoms, 75 k-points): 7 s on 4 vCPUs (AMD EPYC).", "Our DFT code, r²SCAN DFPT Γ-point phonons, permittivity and Born charges with their ground state (8 atoms, 245 k-points, further k-points of its own for the field's response): 2.5 min on 16 vCPUs (Intel Xeon).", "pydefect, finite-size charge corrections: 4 s on 4 vCPUs (AMD EPYC)."]}}